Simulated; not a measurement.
{"formula": "Ga2S3", "space_group": "Cmc2_1", "property": "one free layer's structure and bands, and the energy to peel it off the crystal", "method": {"name": "r²SCAN+rVV10, with HSE06 for the gap that is marked so", "program": "dft", "known_error": "In our tests its exfoliation energies lay within the wide scatter of measurements for three crystals and 35% under the one measurement for a fourth, the gaps of 11 monolayers were on average a fifth narrower than tunnelling spectra give on a substrate (which itself narrows them), and the ionisation energies of three dichalcogenides were within 0.15 eV of the usual values on a substrate, so that with the narrow gaps their affinities came out 0.4 to 0.6 eV too large, while wide-gap BN's ionisation energy was 1.5 eV too small. Those tests were all without HSE06."}, "notes": ["X lies along the layer's a, and Y along its b.", "The layer's values leave out spin–orbit coupling.", "The shortest contact between the crystal's layers is S–S.", "The layer was relaxed with about 14 Å of vacuum between its images, keeping its symmetry, and wasn't tested for distortions or unstable vibrations. Its cell is converged to about 0.3% by its stress, with any steps made between relaxations in fixed cells.", "The space group and the ground state are the bulk crystal's, as are the sizes of the errors in the later notes, though their warnings about the method hold for the layer too.", "The remaining notes are on the crystal's structure and ground state.", "The gap in r²SCAN+rVV10 is typically 20 to 30% too narrow, by our tests."], "caution": "Some of these results are doubtful; see the notes after them.", "structure": {"free_layer": {"layer_group_in_its_standard_setting": "pm2_1n", "cell": {"a": 3.621, "b": 5.937, "gamma": 90.0}, "columns": ["element", "x", "y", "height_Å"], "atoms": [["Ga", 0.5, 0.5275, -2.411], ["Ga", 0.0, 0.9723, -1.524], ["Ga", 0.5, 0.4723, 1.524], ["Ga", 0.0, 0.0275, 2.411], ["S", 0.0, 0.6904, -3.393], ["S", 0.5, 0.1541, -2.648], ["S", 0.5, 0.7294, -0.439], ["S", 0.0, 0.2294, 0.439], ["S", 0.0, 0.6541, 2.648], ["S", 0.5, 0.1904, 3.393]], "relaxed_in": "r²SCAN+rVV10"}, "bulk_crystal": {"cell": {"a": 3.632, "b": 18.583, "c": 5.93}, "sites": [["Ga", "4a", 0, 0.1191, 0], ["Ga", "4a", 0, 0.3314, 0.0551], ["S", "4a", 0, 0.1081, 0.3742], ["S", "4a", 0, 0.2259, 0.8], ["S", "4a", 0, 0.4327, 0.3348]], "relaxed_in": "r²SCAN+rVV10", "starting_structure": "a calculated one from the Alexandria database"}}, "values": {"exfoliation_energy_meV_per_Å2": 18.0, "exfoliation_energy_meV_per_atom": 39, "layer_band_gap_eV": 2.34, "layer_gap_is_direct": null, "layer_least_direct_gap_eV": 2.36, "layer_least_direct_gap_at": "Γ", "layer_band_gap_hse06_eV": 2.91, "layer_ionisation_energy_eV": 6.93, "layer_electron_affinity_eV": 4.59, "layer_magnetic_order": "none", "layer_thickness_between_outermost_nuclei_Å": 6.79, "layer_strain_when_freed_percent": {"least": -0.3, "greatest": 0.1}, "layer_spacing_in_the_crystal_Å": 9.29, "shortest_contact_between_layers_Å": 3.74}, "ground_state": {"method": "r²SCAN+rVV10", "program": "dft", "energy_above_hull_meV_per_atom": 65, "magnetic_order": "none"}, "notes_on_the_results": {"notes": ["The layer's gap comes out indirect, with its valence top at a point 0.3 of the way from Γ to Y and its conduction bottom at Γ, but by under 0.1 eV, too little for the method to settle.", "In HSE06, by the DFT code, at the same positions and without spin–orbit coupling, the layer's gap is 2.91 eV, direct or nearly so. The crystal's gap in HSE06 is 2.66 eV.", "The remaining notes are on the crystal's structure and ground state.", "The crystal lies 65 meV per atom above another structure of this formula, a measured one (COD 8101056) in space group Cc."]}, "run_times": {"this_property": ["r²SCAN+rVV10 single point, 8 runs (10 atoms): from 7 s (28 k-points, cell with vacuum) to 17 s (84 k-points) on 4 vCPUs, summing to 1.7 min.", "r²SCAN+rVV10 relaxation in a fixed cell, 4 runs (10 atoms, 28 k-points, cell with vacuum): from 24 s (4 steps) to 26 s (5 steps) on 4 vCPUs (Intel Xeon), summing to 1.7 min.", "r²SCAN+rVV10 single point with band energies (10 atoms, 28 k-points, bands at 60 k-points, cell with vacuum): 11 s on 16 vCPUs (Intel Xeon).", "r²SCAN+rVV10 single point with band energies (10 atoms, 28 k-points, bands at 24 k-points, cell with vacuum): 35 s on 4 vCPUs (Intel Xeon).", "HSE06 single point with band energies, 2 runs (10 atoms): 19 s (24 k-points, bands at 4 k-points, cell with vacuum) and 27 s (80 k-points, bands at 3 k-points) on 16 vCPUs.", "Together these used 31 vCPU-minutes."]}}